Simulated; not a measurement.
{"formula": "Sc2Se2S", "space_group": "C2/m", "property": "large polarons", "method": {"name": "r²SCAN, by Fröhlich's model and Feynman's solution of it, from the band masses, the Born charges and the vibrations at Γ", "program": "dft", "known_error": "In our tests on six simple semiconductors and halides, the electrons' coupling lay within 20% of the value that follows from measurements in five (listed by Devreese, arXiv:cond-mat/0004497) and was half of it in CuCl (whose measured phonon we took from memory), and holes, edges of d or f bands and compounds of Pb, Bi or Po weren't tested."}, "notes": ["Spin–orbit coupling is left out. Where an edge is made of the levels of Se, other than s levels, it can change that carrier's mass severalfold, and the other values change with the mass.", "Masses are in electron masses, at the polar phonons' energy from each band edge, and α is the Fröhlich coupling. The model leaves out short-range forces, which can trap a carrier whatever its α.", "Here k is in the reciprocal vectors of the cell that is given."], "caution": "Some of these results are doubtful; see the notes after them.", "values": {"electron_frohlich_coupling": null, "electron_polaron_binding_meV": null, "electron_polaron_mass_m_e": null, "hole_frohlich_coupling": 1.09, "hole_polaron_binding_meV": 41, "hole_polaron_mass_m_e": 0.68, "mean_longitudinal_polar_phonon_meV": 37}, "structure": {"cell": {"a": 6.526, "b": 11.458, "c": 6.487, "beta": 107.19}, "sites": [["Sc", "2a", 0, 0, 0], ["Sc", "2d", 0, 0.5, 0.5], ["Sc", "4g", 0, 0.3375, 0], ["Se", "8j", 0.2423, 0.164, 0.2519], ["S", "4i", 0.2745, 0, 0.7683]], "relaxed_in": "r²SCAN", "starting_structure": "a calculated one, made by putting other elements into a structure from the Materials Project or the Crystallography Open Database and relaxing it with the learned potential PET-OMat"}, "ground_state": {"method": "r²SCAN", "program": "dft", "energy_above_hull_meV_per_atom": 8, "magnetic_order": "none"}, "notes_on_the_results": {"notes": ["ε∞ is 8.12 and ε₀ is 22.6, and 1/ε∞ − 1/ε₀, as a mean over directions, is 0.0788. The longitudinal polar modes that screen most lie between 26 and 44 meV.", "Electrons, at the zone-boundary point k = (0.5, 0.5, −0.5): the conductivity mass is 0.46, and α uses ⟨√m⟩² = 0.53. Summed over the polar modes, α is 1.11, and with a mean phonon of 37 meV the length √(ħ/2mω) is 13.9 Å. The polaron is bound by 41.5 meV, and its mass is 0.59. With the band's anisotropy, the coupling adds to the polaron's mass, to first order, as α = 1.32 would in a round band. By direction and band, the masses run from about 0.31 to 2.3 or more, so one mass stands for them only roughly. None of these numbers for the electrons counts as a value, since in r²SCAN another valley at the zone-boundary point k = (0, 1, 0), or a flat stretch of the band, lies within 0.05 eV of their edge, and the model leaves that out.", "Holes, at Γ: the conductivity mass is 0.55, and α uses ⟨√m⟩² = 0.51, over 2 bands. Summed over the polar modes, α is 1.09, and with a mean phonon of 37 meV the length √(ħ/2mω) is 14.2 Å. The polaron is bound by 40.7 meV, and its mass is 0.68. By direction and band, the masses run from about 0.24 to 0.90 or more, so one mass stands for them only roughly.", "Each band within 0.12 eV of an edge is calculated out to 0.4 Å⁻¹ from it, and interpolated smoothly between the calculated directions. The conductivity mass is from the carriers' mean squared speed in those bands, by Boltzmann's weights. Their kT is set to two fifths of the phonons' energy, so that a parabolic band's current would be carried at that energy.", "For the coupling and the range of masses, a band is taken as a parabola in each direction, which understates α and the polaron's mass where it flattens further out. Where it doesn't reach the phonons' energy, the parabola is fitted where it comes nearest to that, and is rough. In the coupling, a split-off band counts by its Boltzmann factor at 300 K, or is left out if it's over 0.04 eV away and flat in some direction. A polaron's mass is the conductivity mass times the factor that Feynman's whole solution gives for the ellipsoid that best fits its band.", "With so narrow a calculated gap, ε∞ and a light band's mass can be far off, and the polarons' values with them.", "The remaining notes are on the crystal's structure and ground state.", "At its size, the gap in r²SCAN is typically 20 to 40% too narrow, by our tests, and can be under half the real one."]}, "run_times": {"this_property": ["r²SCAN DFPT Γ-point phonons, permittivity and Born charges with their ground state (10 atoms, 80 k-points, 96-point k-mesh for the field's response in a reduced basis): 8.9 min on 16 vCPUs (Intel Xeon).", "r²SCAN single point with band energies, 2 runs (10 atoms, 36 k-points): 5 s (bands at 105 k-points) and 15 s (bands at 189 k-points) on 16 vCPUs.", "r²SCAN single point with band energies, 2 runs (10 atoms, 36 k-points, bands at 5 k-points): 7 to 8 s each on 4 vCPUs (AMD EPYC).", "Together these used 2.5 vCPU-hours."]}}